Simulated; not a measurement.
{"formula": "LaYGeSe", "space_group": "R3m", "property": "Bader charges", "method": {"name": "r²SCAN+rVV10, with Bader's analysis of the density", "program": "our DFT code", "known_error": "In our tests on over 100 crystals, our DFT code's and VASP's mean charges of an element differed by 0.01 e in the median, and by about 0.3 e at most, in perchlorates, where our DFT code's match a calculation with all the electrons."}, "notes": ["A Bader charge is not an oxidation state: in a salt it's usually smaller, and in an alloy it also counts how the atoms share the space.", "Our own script averages the atoms' charges, and gives any maximum of the density on a bond between two like atoms of a non-metal or metalloid to those atoms.", "Electrons between the atoms, as in an electride, count as an atom's unless the density has a maximum there."], "structure": {"cell": {"a": 4.247, "c": 20.916}, "sites": [["La", "3a", 0, 0, 0], ["Y", "3a", 0, 0, 0.4917], ["Ge", "3a", 0, 0, 0.7496], ["Se", "3a", 0, 0, 0.2404]], "relaxed_in": "r²SCAN+rVV10", "starting_structure": "a calculated one from the Alexandria database"}, "values": {"mean_charges_e": {"La": 1.58, "Y": 1.77, "Ge": -1.92, "Se": -1.42}, "mean_basin_volumes_Å3": {"La": 23.2, "Y": 16.6, "Ge": 35.1, "Se": 34.1}}, "ground_state": {"method": "r²SCAN+rVV10", "program": "our DFT code", "energy_above_hull_meV_per_atom": 39, "magnetic_order": "none"}, "run_times": {"this_property": ["Our DFT code, r²SCAN+rVV10 single point with Bader charges (4 atoms, 2,048 k-points): 30 s on 4 vCPUs (AMD EPYC)."]}}